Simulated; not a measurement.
{"formula": "NdCrB4", "space_group": "Pbam", "property": "Bader charges", "method": {"name": "r²SCAN, with Bader's analysis of the density", "program": "our DFT code", "known_error": "In our tests on ten compounds of lanthanides with 4f in the core, our DFT code's charge on the lanthanide was 0.03 to 0.08 e higher than VASP's, and no other element's differed by more."}, "notes": ["A Bader charge is not an oxidation state: in a salt it's usually smaller, and in an alloy it also counts how the atoms share the space.", "Our own script averages the atoms' charges, and gives any maximum of the density on a bond between two like atoms of a non-metal or metalloid to those atoms.", "Electrons between the atoms, as in an electride, count as an atom's unless the density has a maximum there.", "The remaining notes are on the crystal's structure and ground state.", "Nd is calculated as trivalent, with its 4f electrons held in the core, so their moment and levels are left out. Its PAW file is pslibrary's, regenerated with an added f projector that was set by agreement with VASP.", "r²SCAN can give a metal moments that are too large, or that the real one lacks, and can choose the wrong order."], "structure": {"cell": {"a": 6.056, "b": 11.718, "c": 3.564}, "sites": [["Nd", "4g", 0.1221, 0.1516, 0], ["Cr", "4g", 0.1245, 0.4179, 0], ["B", "4h", 0.0252, 0.6882, 0.5], ["B", "4h", 0.1113, 0.5452, 0.5], ["B", "4h", 0.1419, 0.9672, 0.5], ["B", "4h", 0.2227, 0.8171, 0.5]], "relaxed_in": "r²SCAN", "starting_structure": "a calculated one from the Materials Project"}, "values": {"mean_charges_e": {"Nd": 1.6, "Cr": 0.91, "B": -0.63}, "mean_basin_volumes_Å3": {"Nd": 15.9, "Cr": 9.8, "B": 9.4}}, "ground_state": {"method": "r²SCAN", "program": "our DFT code", "energy_above_hull_meV_per_atom": 0, "magnetic_order_without_4f_moments": "antiferromagnetic"}, "run_times": {"this_property": ["Our DFT code, r²SCAN single point with Bader charges (24 atoms, 360 k-points, spin-polarised): 95 s on 16 vCPUs (AMD EPYC)."]}}